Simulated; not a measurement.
{"formula": "SrCu", "space_group": "P6_3/mmc", "property": "optical response and colour of a metal", "method": {"name": "r²SCAN+rVV10", "program": "dft", "known_error": "In our tests on 21 metals, its reflectance near 633 nm missed the measured one by 4 percentage points in the median, but by 19 to 28 in copper, TiN and AuAl₂, and in an earlier test by 38 in VN."}, "notes": ["The spectrum is that of independent particles, without local fields or spin–orbit coupling. The free electrons' damping isn't calculated, but taken as 0.1 eV. The transitions between bands are smeared by 0.1 eV, and their lifetimes, which would smooth peaks and dips, are left out.", "A reflectance is a flat surface's at normal incidence, and the colour is that of its mirror reflection in daylight. They and ε are means over polarisations. The film is free-standing and has that mean ε, and the sunlight is AM1.5G. The sphere is far smaller than the wavelength, and a value for a range is a mean over photon energy.", "r²SCAN+rVV10 puts the filled d bands of Cu too high, so any transitions from them begin too low, in a true metal by some tenths of an eV. Local fields would change ε most for light polarised perpendicular to its layers.", "The lowest plasmon is taken as the first energy at which ε₁ rises through zero with an ε₂ under 2, or under 5 if that zero is sharp. The strongest peak of energy loss can lie far higher."], "caution": "The crystal's structure or ground state is in some doubt; see the notes after the results.", "structure": {"cell": {"a": 4.274, "c": 15.474}, "sites": [["Sr", "4f", "1/3", "2/3", 0.6214], ["Cu", "2b", 0, 0, 0.25], ["Cu", "2c", "1/3", "2/3", 0.25]], "relaxed_in": "r²SCAN+rVV10", "starting_structure": "a calculated one from the Materials Project"}, "values": {"unscreened_plasma_energy_of_free_electrons_eV": 3.96, "polarisation_of_plasmon_and_onset": "none, as they are those of the mean ε", "lowest_plasmon_eV": 5.7, "interband_onset_eV": null, "reflectance_percent": {"450 nm": 44, "550 nm": 65, "633 nm": 69, "650 nm": 70}, "permittivity_at_633_nm": {"ε1": -9.7, "ε2": 6.9}, "interband_ε2": {"0.5 eV": 61, "0.75 eV": 34, "1 eV": 20, "1.25 eV": 15, "1.5 eV": 16, "2 eV": 6.2, "3 eV": 4.3, "5 eV": 2.2}, "plasmonic_quality_−ε1/ε2_at_633_nm": 1.4, "colour_CIELAB": {"L*": 84, "a*": 1, "b*": 18, "C*": 18}, "sunlight_absorbed_by_an_opaque_piece_percent": 34, "daylight_through_a_10_nm_film_percent": 56, "width_of_hyperbolic_range_eV": 0.0, "absorption_of_a_small_sphere_in_water_um2_per_um3": {"400 to 700 nm": 44, "700 to 1350 nm": 7.6}, "mean_interband_ε2_from_800_to_2500_nm": 26}, "ground_state": {"method": "r²SCAN+rVV10", "program": "dft", "energy_above_hull_meV_per_atom": 0, "magnetic_order": "none"}, "notes_on_the_results": {"notes": ["The free electrons' plasma energy is 3.96 eV (3.9 across c and 4.0 along c). With the transitions between bands, the lowest plasmon lies at 5.70 eV, where the mean ε₁ rises through zero and ε₂, with the free electrons' part, is 1.5. By axis, the lowest plasmons are: 5.87 eV across c and 5.61 eV (a zero at 2.85 eV is too damped) along c.", "Up to 8 eV, the mean ε₂ of the transitions between bands has a local peak of 2.0 at 5.9 eV. It is already over 1 at 0.3 eV, the lowest energy that is looked at, so no onset is given. A clear window, in which it stays under 1 just above the plasmon, is looked for only where the plasmon lies under 5 eV.", "At 633 nm, by axis, ε is −13 + 7.5i across c and −4.1 + 5.6i along c. Depending on the polarisation, it reflects 77% across c and 54% along c, a contrast of 23 points.", "Between 0.5 and 5 eV, a small sphere of it in water absorbs with its most prominent peak at 4.21 eV, where its cross-section for each volume is 145 μm² per μm³ and ε is −2.7 + 2.0i for the polarisation that absorbs most. The sphere's plasmon needs ε₁ near −3.5 and a small ε₂.", "From 5.88 eV to 8 eV, the highest that is looked at, ε₁ is negative for one polarisation and positive for another, and that is the widest of several such stretches. But to count as hyperbolic it has to be larger in size than ε₂ in both, and no such range is 0.05 eV wide. Within that stretch it comes nearest at 7.40 eV, where ε is 0.30 + 1.2i across c and −0.31 + 1.0i along c.", "The remaining notes are on the crystal's structure and ground state.", "Only estimates put some other structures of this formula higher, so one may still be lower. They rest on stored DFT results in the DFT code's r²SCAN, shifted by a fit to the scale of the DFT code's r²SCAN+rVV10. Only the shift depends on structures that a learned potential relaxed."]}, "run_times": {"this_property": ["r²SCAN+rVV10 single point with independent-particle optics (8 atoms, 300 k-points, 87 empty bands): 14 min on 4 vCPUs (AMD EPYC)."]}}